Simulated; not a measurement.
{"formula": "Hf4TaC5", "space_group": "R-3m", "property": "plasma frequency and Fermi velocity", "method": {"name": "r²SCAN", "program": "The DFT code and BoltzTraP2 26.3.1", "known_error": "In our tests on 28 metals, its plasma frequencies missed the measured ones by 13% in the median and were mostly too high, most of all in the magnets Fe and FeSn, at 1.7 and 2.6 times the measured."}, "notes": ["BoltzTraP2 interpolated the bands from 515 irreducible k-points. The sums over the Fermi surface are at 300 K, without spin–orbit coupling. The plasma frequency is Drude's, unscreened. All electrons are taken to have one mean free path λ, which isn't calculated. Correlations that make electrons heavier are left out.", "The remaining notes are on the crystal's structure and ground state.", "Another structure of this formula, one from Alexandria in space group I4/m, lies 9 meV per atom below the crystal."], "values": {"plasma_frequency_eV": 4.55, "rms_fermi_velocity_1e5_m_per_s": 7.33, "resistivity_times_mean_free_path_1e-16_ohm_m2": 17.6, "lowest_plasma_frequency_eV": 4.21, "highest_plasma_frequency_eV": 4.71, "resistivity_times_mean_free_path_along_best_axis_1e-16_ohm_m2": 16.3, "resistivity_times_mean_free_path_along_worst_axis_1e-16_ohm_m2": 20.9}, "structure": {"cell": {"a": 3.252, "c": 39.891}, "sites": [["Hf", "6c", 0, 0, 0.2002], ["Hf", "6c", 0, 0, 0.3993], ["Ta", "3a", 0, 0, 0], ["C", "3b", 0, 0, 0.5], ["C", "6c", 0, 0, 0.099], ["C", "6c", 0, 0, 0.302]], "relaxed_in": "r²SCAN", "starting_structure": "a calculated one, made by putting other elements into a structure from the Materials Project or the Crystallography Open Database and relaxing it with the learned potential PET-OMat"}, "ground_state": {"method": "r²SCAN", "program": "dft", "energy_above_hull_meV_per_atom": 12, "magnetic_order": "none"}, "notes_on_the_results": {"notes": ["The plasma frequency is 4.71 eV in the ab plane and 4.21 along c, with a root mean square of 4.55.", "The resistivity times λ is 16.3 × 10⁻¹⁶ Ω m² in the ab plane and 20.9 along c, with a harmonic mean of 17.6."]}, "run_times": {"this_property": ["r²SCAN single point with band energies (10 atoms, 361 k-points, bands at 72 k-points): 10 s on 4 vCPUs (AMD EPYC).", "r²SCAN single point with band energies, 4 runs (10 atoms, 361 k-points): from 8 s (bands at 165 k-points) to 12 s (bands at 320 k-points) on 16 vCPUs (AMD EPYC), summing to 39 s.", "BoltzTraP2, band interpolation and Boltzmann transport, 3 runs (10 atoms, 5 bands): from 6 s (72 irreducible k-points) to 8 s (515 irreducible k-points) on 4 vCPUs (AMD EPYC), summing to 20 s.", "Together these used 12 vCPU-minutes."]}}